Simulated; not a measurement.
{"formula": "ReSi", "space_group": "P2_13", "property": "relaxed structure and ground state", "method": {"name": "PBE0", "program": "dft", "in_general": "The crystal is relaxed with density functional theory in a plane-wave PAW code, using PBE0, a hybrid functional with a quarter of exact exchange, with spin. DFT starts from a learned potential's guess (PET-MAD or PET-OMat) where that lies near the starting structure, and from the starting structure too where the guess goes far. A few collinear magnetic orders are tried wherever a moment survives, and the relaxation keeps the starting symmetry unless such an order lowers it. All this is at 0 K, for perfectly ordered crystals, without zero-point energy, spin–orbit coupling, a Hubbard U or long-range dispersion forces. Here r²SCAN relaxes each crystal first and searches its magnetic orders. PBE0 then relaxes it again on a coarser k-mesh, and its energy is corrected to the usual mesh by the change that r²SCAN shows between the two. In HSE06, where we tested it, that leaves an error of about 2 meV per atom in an insulator, and up to 20 in a metal. Where both functionals give a crystal no moments and a gap of over 0.15 eV, and r²SCAN shows that the coarser mesh displaces its structure, that is corrected in the same way."}, "notes": ["PBE0 began from r²SCAN's result, and ran on a coarser k-mesh. Its energy is corrected to the usual mesh by the change that r²SCAN shows between the two, which in a metal leaves it uncertain by 5 to 20 meV per atom."], "structure": {"cell": {"a": 4.754}, "sites": [["Re", "4a", 0.116, 0.116, 0.116], ["Si", "4a", 0.4053, 0.4053, 0.4053]], "relaxed_in": "PBE0", "starting_structure": "a measured one from the Crystallography Open Database", "before_relaxation": {"space_group": "P2_13", "cell": {"a": 4.775}, "sites": [["Re", "4a", 0.11, 0.11, 0.11], ["Si", "4a", 0.41, 0.41, 0.41]]}}, "values": {"volume_Å3_per_atom": 13.43, "density_g_per_cm3": 13.25, "formation_energy_eV_per_atom": -0.379, "band_gap_eV": 0.0, "magnetic_order": "none"}, "measured": ["Measured at an unlisted temperature: a = 4.775 Å (McNees and Searcy, Journal of the American Chemical Society 77, 5290, 1955; COD 4124670). The relaxed volume is 1.3% smaller. In the measured cell, the relaxed fractional coordinates put every atom within 0.05 Å of its measured place."], "notes_on_the_results": {"notes": ["Relaxed ReSi: space group P2_13, 8 atoms in the primitive cell, 13.43 Å³ per atom, 13.25 g/cm³", "Neighbours: Re has 7 Si (1 at 2.38, 3 at 2.49 and 3 at 2.67 Å) and 6 Re at 2.91 Å. Si has 7 Re (1 at 2.38, 3 at 2.49 and 3 at 2.67 Å). The shortest Si–Si distance is 2.94 Å.", "Formation energy: −0.379 eV per atom, from hcp Re (space group P6_3/mmc) and Si (space group Fd-3m).", "Magnetism: no moments. No lower state with moments came from a search in r²SCAN, or from a start with high spins in PBE0.", "r²SCAN had relaxed the crystal to 13.55 Å³ per atom.", "Band gap (PBE0): none, so it is a metal."]}, "run_times": {"this_calculation": ["r²SCAN single point, 8 runs (8 atoms): from 3 s (108 k-points) to 9 s (432 k-points, spin-polarised, light settings) on 4 vCPUs (AMD EPYC), summing to 53 s.", "r²SCAN single point, 5 runs (spin-polarised, light settings): from 9 s (8 atoms, 432 k-points) to 24 s (16 atoms, 216 k-points) on 16 vCPUs, summing to 75 s.", "r²SCAN relaxation (8 atoms, 432 k-points, 4 steps): 8 s on 4 vCPUs (AMD EPYC).", "PBE0 single point, 3 runs (8 atoms, 108 k-points): from 15 s to 90 s (spin-polarised) on 16 vCPUs, summing to 2.3 min.", "PBE0 relaxation (8 atoms, 108 k-points, 4 steps): 1.7 min on 16 vCPUs (Intel Xeon).", "Together these used 87 vCPU-minutes."]}}